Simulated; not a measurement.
{"formula": "BaSnRuO6", "space_group": "P-31c", "property": "refractive index and optical absorption", "method": {"name": "r²SCAN by independent particles, moved to HSE06's gap, without excitons, local fields, phonons or spin–orbit coupling", "program": "dft", "known_error": "We have no test on magnets, and in our tests on 54 other crystals with direct gaps over 1.2 eV, it missed the refractive index measured below the gap by 3% on average."}, "notes": ["Spin–orbit coupling, which is left out, may change the gap and this spectrum.", "The onsets share the error of HSE06's gap. In our one test on a magnet of a 4d or 5d metal HSE06's gap was about 2 eV wider than the measured one, and in 44 magnetic insulators of 3d metals it missed by 0.7 eV on average.", "The remaining notes are on the crystal's structure and ground state.", "The magnetic orders were compared without spin–orbit coupling, which is strong on Ru, and can change which is lowest.", "r²SCAN can choose the wrong magnetic order, or give one to a crystal that really has none."], "caution": "Some of these results are doubtful; see the notes after them.", "values": {"refractive_index_at_long_wavelengths": 2.27, "electronic_permittivity": 5.16, "refractive_index_at_589_nm": 2.49, "refractive_index_at_589_nm_by_polarisation": {"across c": 2.57, "along c": 2.32}, "birefringence_at_long_wavelengths": 0.208, "birefringence_at_589_nm": 0.315, "abbe_number": null, "onset_of_direct_absorption_at_1_per_μm_eV": 1.74, "onset_above_band_gap_eV": 0.05, "onset_of_direct_absorption_at_10_per_μm_eV": 2.44, "direct_absorption_at_589_nm_per_μm": 5.8, "efficiency_of_an_ideal_solar_cell_0.5_μm_thick_by_direct_absorption_percent": 26.5}, "structure": {"cell": {"a": 5.354, "c": 11.311}, "sites": [["Ba", "2b", 0, 0, 0], ["Sn", "2c", "1/3", "2/3", 0.25], ["Ru", "2d", "2/3", "1/3", 0.25], ["O", "12i", 0.0203, 0.4035, 0.6513]], "relaxed_in": "r²SCAN", "starting_structure": "a calculated one from the Alexandria database"}, "ground_state": {"method": "r²SCAN", "program": "dft", "energy_above_hull_meV_per_atom": 86, "magnetic_order": "antiferromagnetic"}, "notes_on_the_results": {"notes": ["Every transition is moved up by 1.25 eV, which makes the least direct gap 1.72 eV, as in HSE06. The band gap in HSE06 is 1.69 eV, and without phonons nothing is absorbed between the two.", "The transition across r²SCAN's least direct gap is forbidden or nearly so: its Kane energy 2|p|²/m is under 0.01 eV. The first transition at that point whose mean Kane energy is 1 eV or more lies 2.62 eV higher.", "The polarisations' onsets lie close together: their spread, from where one reaches 1 per μm to where all do, is 0.08 eV.", "Up to 9 eV, the mean ε₂, smoothed by 0.1 eV, has 6 peaks, of which the lowest in energy and the most prominent are 1.0 at 2.1 eV, 3.2 at 2.8 eV, 5.1 at 3.9 eV and 4.8 at 7.4 eV.", "Light of 589 nm lies above the direct gap, so the index there is the real part of a complex one, which we haven't tested and which can change fast with the wavelength. The mean index rises by 0.0399 from 656 to 486 nm, for an Abbe number of 37.1, which doesn't count, since the crystal absorbs at or near those wavelengths.", "Sunlight (AM1.5G) offers 22.9 mA/cm² above the band gap of 1.69 eV, of which a film 500 nm thick on a mirror, with no reflection at its front, absorbs 20.8. With only the radiative loss of a perfect absorber with that gap, a film's efficiency would be 26.5%. That is as uncertain as the absorption near the edge.", "The shift exceeds the gap that it corrects, so the strength of the absorption near the edge is uncertain. Where that absorption is strong, the index is uncertain too, even at long wavelengths. In a magnet one shift for all transitions is crude, and those within an ion's own shell, which colour many such crystals, are missing. Its magnetic order, with its orbitals, has less symmetry than the given structure, and so adds to any difference between polarisations. Domains, or warmth, would average that part out.", "The order of its spins splits polarisations that the given structure makes alike, so the spread of the onsets is unsure, and the birefringence may owe something to that order.", "HSE06 can hold up moments and open a false gap in a compound of a 4d or 5d metal that is really a metal, as many ruthenates and molybdates are.", "The remaining notes are on the crystal's structure and ground state.", "In its magnetic order, a distortion strains the crystal by up to 2.4% and shifts atoms by up to 0.06 Å, which is averaged out in the structure that is given.", "Without a U, the gap in r²SCAN of a compound with moments on an open d shell can be several times too narrow."]}, "run_times": {"this_property": ["HSE06 single point with band energies (36 atoms, 16 k-points, bands at 5 k-points, spin-polarised): 87 s on 32 vCPUs (AMD EPYC).", "r²SCAN single point with independent-particle optics, 2 runs (36 atoms, 72 k-points, spin-polarised): 57 s (1 k-point for the optics, 82 empty bands) and 40 min (156 empty bands, k·p interpolation between the k-points) on 16 vCPUs (AMD EPYC).", "Together these used 12 vCPU-hours."]}}